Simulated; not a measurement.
{"formula": "TiNi5Sb", "space_group": "P4/mmm", "property": "relaxed structure and formation energy", "method": {"name": "r²SCAN", "program": "dft", "known_error": "On alloys and other crystals with few anions or none in our tests, it missed measured formation enthalpies by 0.05 eV per atom and volumes by 1.5% on average. Its competing phases and elements may have used any of our builds. Put on one zero, their energies agreed within 0.13 meV per atom in nine of ten, but about one magnetic run in fifty ended in another state."}, "notes": ["The values with spin–orbit coupling rest on a further run, with no atom moved. All the others leave it out.", "The hull is built from a list of measured and predicted phases of these elements, in the same method. Most of those were relaxed by a learned potential and then loosely by DFT, which in a few left the potential's cell as it was.", "In our tests the cohesive energies of 22 transition metals missed by 0.4 eV per atom on average, and a compound carries its elements' errors in proportion.", "The states at the Fermi level are averaged over about 0.1 eV.", "A label such as Ni1 counts that element's sites, in the structure's order.", "The formation energy is relative to ω-Ti (lower in r²SCAN than its usual form), ferromagnetic fcc Ni and rhombohedral Sb.", "Our list of phases has no other structure of this formula, so none was compared."], "structure": {"cell": {"a": 3.592, "c": 7.189}, "sites": [["Ti", "1a", 0, 0, 0], ["Ni", "1c", 0.5, 0.5, 0], ["Ni", "4i", 0, 0.5, 0.2452], ["Sb", "1d", 0.5, 0.5, 0.5]], "relaxed_in": "r²SCAN", "before_relaxation": {"source": "a guess, made by putting other elements into a known structure and scaling its cell", "space_group": "P4/mmm", "cell": {"a": 3.796, "c": 6.558}, "sites": [["Ti", "1a", 0, 0, 0], ["Ni", "1c", 0.5, 0.5, 0], ["Ni", "4i", 0, 0.5, 0.2892], ["Sb", "1d", 0.5, 0.5, 0.5]]}}, "values": {"formation_energy_eV_per_atom": -0.239, "energy_above_hull_meV_per_atom": 99, "cohesive_energy_eV_per_atom": 4.6, "band_gap_eV": 0.0, "states_at_fermi_level_per_eV_per_atom": 0.64, "unenhanced_sommerfeld_coefficient_mJ_per_K2_per_mol_of_atoms": 1.5, "density_g_per_cm3": 8.29, "volume_Å3_per_atom": 13.25, "magnetic_order": "none", "formation_energy_with_spin_orbit_eV_per_atom": -0.238, "band_gap_with_spin_orbit_eV": 0.0, "states_at_fermi_level_with_spin_orbit_per_eV_per_atom": 0.64, "dimensions_of_bonding": 3, "is_polar": false, "nearest_neighbours_Å": {"Ni–Ni": 2.52, "Ti–Ni": 2.52, "Ni–Sb": 2.57}, "neighbours": {"Ti": "12 Ni (8 at 2.52 and 4 at 2.54 Å) [cuboctahedron]", "Ni1": "8 Ni at 2.52 Å and 4 Ti at 2.54 Å [cuboctahedron]", "Ni2": "2 Ti at 2.52 Å, 6 Ni (2 at 2.52 and 4 at 2.54 Å) and 2 Sb at 2.57 Å", "Sb": "8 Ni at 2.57 Å"}, "shortest_distances_of_other_pairs_Å": {"Ti–Ti": 3.59, "Sb–Sb": 3.59}, "lowest_mixture_of_other_formulas": [{"formula": "TiNi3", "space_group": "P6_3/mmc", "share_of_atoms": 0.571, "formation_energy_eV_per_atom": -0.465, "structure_is_from": "the Materials Project"}, {"formula": "NiSb", "space_group": "P6_3/mmc", "share_of_atoms": 0.286, "formation_energy_eV_per_atom": -0.255, "structure_is_from": "the Materials Project"}, {"formula": "Ni", "share_of_atoms": 0.143}], "energy_above_that_mixture_meV_per_atom": 99}, "notes_on_the_results": {"notes": ["DFT reaches this structure both by itself and after a learned potential has taken the relaxation's first steps. No distortion of lower symmetry was looked for, except any that an order of spins or orbitals brings, so the crystal may be unstable against one.", "No lower state came from starting with parallel or opposed spins."]}, "run_times": {"relaxation_and_ground_state": ["The learned potential PET-OMat, first guess at the structure, which DFT may not use (7 atoms): 9 s on 4 vCPUs (AMD EPYC).", "r²SCAN single point, 12 runs: from 8 s (7 atoms, 100 k-points, spin-polarised) to 25 s (14 atoms, 196 k-points, spin-polarised, light settings) on 4 vCPUs (AMD EPYC), summing to 2.7 min.", "r²SCAN single point (14 atoms, 192 k-points, spin-polarised, light settings): 11 s on 16 vCPUs (AMD EPYC).", "r²SCAN relaxation, 3 runs (7 atoms): from 9 s (192 k-points, 2 steps) to 14 s (432 k-points, 5 steps) on 4 vCPUs (AMD EPYC), summing to 34 s.", "r²SCAN single point with band energies (7 atoms, 486 k-points, bands at 234 k-points): 13 s on 4 vCPUs (AMD EPYC).", "r²SCAN single point with density of states (7 atoms, 216 k-points, 1,728-point k-mesh for the density of states): 14 s on 4 vCPUs (AMD EPYC).", "r²SCAN+SOC single point with density of states (7 atoms, 216 k-points, 1,728-point k-mesh for the density of states): 18 s on 16 vCPUs (AMD EPYC).", "Together these used 23 vCPU-minutes."]}}